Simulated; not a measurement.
{"formula": "CsAuBr3", "space_group": "I4/mmm", "property": "relaxed structure and ground state", "method": {"name": "r²SCAN+D3", "program": "dft", "in_general": "The crystal is relaxed with density functional theory in a plane-wave PAW code, using r²SCAN+D3, with spin. That is r²SCAN, a meta-GGA functional, with the D3(BJ) correction for dispersion forces. DFT starts from a learned potential's guess (PET-MAD or PET-OMat) where that lies near the starting structure, and from the starting structure too where the guess goes far. A few collinear magnetic orders are tried wherever a moment survives, and the relaxation keeps the starting symmetry unless such an order lowers it. All this is at 0 K, for perfectly ordered crystals, without zero-point energy, spin–orbit coupling or a Hubbard U. D3 adds an attraction between pairs of atoms, whose strength goes by their elements and their numbers of neighbours. It is used with Becke–Johnson damping and without its three-body term. D4 has one, but its pair terms differ too, since they depend on charges and have other fitted numbers. In the binding between layers, chains or molecules, that difference outweighed the triples in about half of 38 crystals that we compared. For some elements the pairs' strength can change abruptly with the number of neighbours, which put steps of up to 75 meV per atom in the energies of their measured crystals as we scaled the cells. Such steps turned up with Cr, Mn, Fe, Co, Ni, Ge, Mo, Tc, Ru, Pd, In, Sn, W, Re, Tl and Pb, though seldom with some of them."}, "values": {"volume_Å3_per_atom": 33.72, "density_g_per_cm3": 5.61, "formation_energy_eV_per_atom": -1.028, "band_gap_eV": 0.5, "least_direct_gap_eV": 0.54, "magnetic_order": "none"}, "structure": {"cell": {"a": 7.713, "c": 11.336}, "sites": [["Cs", "4d", 0, 0.5, 0.25], ["Au", "2a", 0, 0, 0], ["Au", "2b", 0, 0, 0.5], ["Br", "4e", 0, 0, 0.2158], ["Br", "8h", 0.2715, 0.2715, 0]], "relaxed_in": "r²SCAN+D3", "starting_structure": "a calculated one from the Materials Project", "before_relaxation": {"space_group": "I4/mmm", "cell": {"a": 7.81, "c": 11.461}, "sites": [["Cs", "4d", 0, 0.5, 0.25], ["Au", "2a", 0, 0, 0], ["Au", "2b", 0, 0, 0.5], ["Br", "4e", 0, 0, 0.2131], ["Br", "8h", 0.2746, 0.2746, 0]]}}, "notes_on_the_results": {"notes": ["Relaxed CsAuBr₃: space group I4/mmm, 10 atoms in the primitive cell, 33.72 Å³ per atom, 5.61 g/cm³", "Neighbours: Cs has 12 Br (4 at 3.88 and 8 at 3.94 Å) [CsBr₁₂ cuboctahedron]. Au1 has 6 Br (2 at 2.45 and 4 at 2.96 Å, the nearest two 180° apart). Au2 has 6 Br (4 at 2.49 and 2 at 3.22 Å) [AuBr₄ square]. Br1 has 2 Au at 2.45 and 3.22 Å (180° apart) and 4 Cs at 3.88 Å. Br2 has 2 Au at 2.49 and 2.96 Å (180° apart) and 4 Cs at 3.94 Å.", "Formation energy: −1.028 eV per atom, from bcc Cs (space group Im-3m), fcc Au (space group Fm-3m) and solid Br₂ (space group Cmce).", "Magnetism: no moments survive from a start with parallel spins.", "Band gap (r²SCAN+D3): 0.50 eV, indirect, from a point near k = (0.4, 0, 0) to a point near k = (0.49, 0, 0.08). At their nearest, the two edges' k-points lie 0.09 Å⁻¹ apart. The least direct gap is 0.54 eV, at a point near k = (0.46, 0, 0.03). Here k is in the reciprocal axes of the conventional cell."]}, "run_times": {"this_calculation": ["r²SCAN+D3 single point, 3 runs (10 atoms): from 8 s (3×3×3 k-mesh, spin-polarised) to 11 s (5×5×5 k-mesh) on 4 vCPUs (AMD EPYC), summing to 28 s.", "r²SCAN+D3 relaxation, 2 runs (10 atoms): 10 s (3×3×3 k-mesh, 6 steps) and 10 s (75 k-points, 4 steps) on 4 vCPUs (AMD EPYC).", "r²SCAN+D3 single point with band energies, 4 runs (10 atoms, 75 k-points): from 7 s (bands at 11 k-points) to 17 s (bands at 60 k-points) on 4 vCPUs (AMD EPYC), summing to 45 s.", "s-dftd3, D3 dispersion energies at several volumes (10 atoms): 1 s on 4 vCPUs (AMD EPYC).", "Together these used 6.3 vCPU-minutes."]}}